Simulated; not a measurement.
{"defect": "interstitial O", "place": "6.7 Å into the Si₀.₅Ge₀.₅ from interface 1, the upper (001) face of Si₀.₅Ge₀.₅ under SiO₂", "stack": "HfO₂/SiO₂ on Si₀.₅Ge₀.₅(001)", "series": ["interstitial O beside site 52 in a stack of HfO₂/SiO₂ on Si(001), and in stacks of the same bonding, by the channel's share of Ge"], "model": "The clean cell has 289 atoms and is 10.9 × 10.9 Å in the plane. It repeats 16 Å of Si₀.₅Ge₀.₅, 6 Å of amorphous SiO₂, 10 Å of amorphous HfO₂ and 6 Å of amorphous SiO₂, with no vacuum. The cell is a periodic stack of 16 Å of Si₀.₅Ge₀.₅(001), at Si's r²SCAN lattice in the plane, and 10 Å of amorphous HfO₂, of about 9.5 g/cm³, with 6 Å of amorphous SiO₂ between them on each side. The alloy is ordered, and its outermost plane on each face is all Si. The channel's two faces have 24 Si–O and 4 Si–H bonds, and 2 Si–Si between their own atoms. The film has just enough oxygen to close every shell. The learned potentials NEP89 and PET-MAD melted the film and cooled it over about 160 ps, with restraints that kept the faces' chosen bonds, the layers and a small dipole, and kept it from crystallising. It was chosen from several such quenches for a clean gap and a weak field in the channel, in r²SCAN, as HfO₂/SiO₂ on Si(001), whose elements were then changed. r²SCAN made and undid 12 defects in it, to let it settle, and relaxed its atoms and its period. A real interface has many local structures, and this is only one model.", "method": "Plane-wave PAW DFT in our DFT code, with waves that fade out about a cutoff of 510 eV and end at 561, the one k-point (¼, ¼, ¼) and 0.01 eV of Gaussian smearing. The meta-GGA r²SCAN and the screened hybrid HSE06 each relaxed all the atoms, at a fixed lattice. The learned potential PET-MAD, which knows no charge, relaxed 68 starts near this site and proposed 26 forms. Rough neutral single points, and then the relaxed states' orbitals, suggested which charges could be stable with the Fermi level between about -0.2 and 1.2 eV on HSE06's scale below. No charge past ±4 was tried, nor past ±2 in a cell that differs from the clean one only by an O atom or an added H. r²SCAN relaxed the likeliest forms, and some that were built by rule, with the charge +1, 0, −1 or −2. In each charge that it held, it also relaxed any new form among the lowest two that another learned potential found from those forms and 32 or more distortions. That search had two rounds, whose starts and forms are counted together, repeats included. The second had more and other distortions, and handed up to twice as many forms to r²SCAN. HSE06 relaxed the lowest of them and further starts, with the charge +1, 0 or −2. Each charge's lowest state was then solved again, in every functional, with a free spin and a search for lower electronic states. A charge counts only if it stays at the defect. Its periodic images are removed by this study's own solution of Komsa and Pasquarello's model, with a Gaussian charge and a fitted dipole between layers of calculated permittivity, lined up at the far atoms. As a check, HSE06 relaxed each state again in a cell of twice the area, without that search. A layer's band edges are calculated apart, in the same functional on a k-mesh, and lined up by the potential at its inner atoms. They are the bulk material's, and lack a thin layer's confinement, though a monolayer's are those of the lone sheet. A crystal's have r²SCAN's shift from spin–orbit coupling, which nothing else has, and a glass's lie in the tails of its bands. No energy has vibrations or temperature.", "known_errors": "Against 10 measured levels of dangling bonds at Si and SiC under SiO₂, HSE06 was 0.58 eV off on average (28% of the gap). That failed our check, as it did no better between like cases than predicting no change. On Si its +1/0 levels were on average 0.31 eV too low (28%), and its 0/−1 levels 0.13 eV too high (12%). On SiC those of a C adatom over a second-layer C, which may not be the measured centre, were 2.01 eV too high (62%). Against 46 measured levels of main-group defects in bulk crystals, placed in the middle of such stacks' channels, HSE06 gave a value for 43, and was 0.13 eV off on average (7% of the gap). That missed our marks, but beat predicting no change between like cases. Against 24 measured levels of transition metals placed likewise, HSE06 was 0.18 eV off on average (13% of the gap). That passed our check. Against 9 measured levels in insulators, which are less surely assigned, HSE06 gave a value for 7, and was 0.54 eV off on average (8% of the insulator's calculated gap), mostly too low. That missed our marks, but beat predicting no change between like cases. Against 36 measured valence offsets at insulators, HSE06 was 0.73 eV off on average (36% of their size), mostly too low. That missed our marks, but beat predicting no change between like cases. HSE06's isotropic hyperfine couplings were a median of 22% from 9 measured ones. That missed our marks, but beat predicting no change between like cases. This stack's HSE06 barrier for holes from amorphous HfO₂ into amorphous SiO₂, as a mean over its interfaces, is 0.54 eV (53%) under the median of 2 laboratories' measurements. This stack's HSE06 barrier for electrons from Si₀.₅Ge₀.₅ into amorphous SiO₂, as a mean over its interfaces, is 0.75 eV (24%) under one laboratory's measurement. A 4×4 k-mesh moved r²SCAN's formation energies of seven defects by up to 0.03 eV (about 1%) in a stack on Si that is 12 Å wide, and a Si vacancy's by 0.18 eV (about 5%) in one of 11 Å. The search for forms had one round unless the method says two, and it can miss a lower one, above all in a glass. After one round, a harder search put some charge over 0.1 eV lower in r²SCAN in 18 of 70 random defects, by 0.55 eV on average (19% of those formation energies) and up to 1.3. After two, a third round did so in 8 of 50 others, by 0.47 eV on average (23% of those formation energies) and up to 1.0. A state with fewer than two unpaired electrons had our DFT code's light search for lower electronic states, and its standard one lowered none of 180 such states. In 139 defects, VASP's r²SCAN levels on the same structures differed by 0.02 eV on average (0.8% of the first layer's HSE06 gap).", "notes": ["A cell of twice the area moves HSE06's energy of charge 0 by +0.18 eV, so the values aren't converged to better than that.", "None of the other charges that were tried gave HSE06 a deep level in that range. This cell can't show a shallow level."], "conventions": "Edges, levels and orbitals count from each functional's own valence edge of Si₀.₅Ge₀.₅, where that layer comes nearest to the defect. A formation energy has the Fermi level there, and exchanges atoms with O₂ molecules. Atoms keep their numbers in the clean stack. The near atoms' places count from the defect's centre, with z across the layers. Each is at its periodic image nearest that, so a bond may cross the cell's edge. An IAO charge is an atom's charge in our DFT code's intrinsic atomic orbitals.", "band_edges_eV": {"HSE06": {"Si₀.₅Ge₀.₅": {"valence": 0.0, "conduction": 0.74}, "amorphous SiO₂": {"valence": -4.51, "conduction": 2.96}, "amorphous HfO₂": {"valence": -3.73, "conduction": 1.83}}, "HISS": {"Si₀.₅Ge₀.₅": {"valence": 0.0, "conduction": 0.98}, "amorphous SiO₂": {"valence": -5.04, "conduction": 3.5}, "amorphous HfO₂": {"valence": -4.2, "conduction": 2.16}}, "TASK": {"Si₀.₅Ge₀.₅": {"valence": 0.0, "conduction": 0.72}, "amorphous SiO₂": {"valence": -4.29, "conduction": 4.21}, "amorphous HfO₂": {"valence": -3.45, "conduction": 1.87}}, "r²SCAN": {"Si₀.₅Ge₀.₅": {"valence": 0.0, "conduction": 0.42}, "amorphous SiO₂": {"valence": -3.88, "conduction": 2.49}, "amorphous HfO₂": {"valence": -3.17, "conduction": 1.28}}, "G₀W₀ from HSE06, in the bulk crystal, on HSE06's scale, with no like correction to the defect's levels": {"known_error": "G₀W₀'s edges aren't shown to be better than the hybrids'. It has no vertex terms or vibrations, its gap of Si is 1.41 eV, or 26% over the 1.12 measured at room temperature, and a start from r²SCAN made seven crystals' gaps 6 to 15% narrower.", "Si₀.₅Ge₀.₅": {"valence": -0.55, "conduction": 0.43}}}, "lowest held charges as the Fermi level rises through the gap of Si₀.₅Ge₀.₅": {"HSE06": ["0"], "HISS": ["0"], "TASK": ["0"], "r²SCAN": ["0"]}, "charge_states": [{"charge": "0", "formation_energy_eV": {"HSE06": -2.89, "HISS": -3.15, "r²SCAN": -3.07}, "in_HSE06": {"net_spin_moment_mu_B": 0, "atoms": [{"atom": "O290", "bonds_angstrom": {"Si63": 1.61, "Si52": 1.614}, "bond_angles_degrees": [166.3], "iao_charge": -0.92}, {"atom": "Si52", "bonds_angstrom": {"O290": 1.614, "Si44": 2.325, "Si60": 2.325, "Si47": 2.347}, "bond_angles_degrees": [99.0, 101.5, 109.8, 114.0, 114.3, 116.1], "iao_charge": 0.57, "iao_charge_in_the_clean_stack": 0.0}, {"atom": "Si63", "bonds_angstrom": {"O290": 1.61, "Si66": 2.329, "Ge53": 2.354, "Ge71": 2.355}, "bond_angles_degrees": [99.5, 101.1, 109.0, 112.4, 114.3, 118.3], "iao_charge": 0.61, "iao_charge_in_the_clean_stack": 0.04}], "new_bonds_angstrom": {"Si52–O290": 1.61, "Si63–O290": 1.61}, "broken_bonds_angstrom": {"Si52–Si63": 3.2}, "largest_move_of_a_host_atom_angstrom": {"within 5 Å": 0.45, "beyond": 0.17}, "included_correction_for_periodic_images_eV": 0.0, "near_atoms_angstrom": {"O290": [0.0, 0.0, 0.0], "Si63": [1.02, -0.77, 0.98], "Si52": [-0.78, 1.07, -0.92], "Si44": [-2.06, -0.4, -2.19], "Ge53": [2.28, -1.94, -0.63], "Si66": [-0.46, -1.98, 2.31], "Si60": [-1.94, 2.3, 0.68], "Ge71": [2.25, 0.81, 2.21], "Si47": [0.76, 2.33, -2.16], "Si58": [-1.84, -3.14, 0.74], "Ge49": [-3.25, -1.83, -0.69], "Ge45": [0.78, -3.19, -2.06], "Ge67": [-3.18, 0.88, 2.14], "Ge34": [-0.66, -1.83, -3.46], "Si76": [-1.79, -0.48, 3.55], "Si48": [3.56, -0.5, -2.05], "Ge68": [-0.5, 3.54, 2.13]}}, "change of HSE06's formation energy in a cell of twice the area, eV": 0.18, "higher_forms_without_the_electronic_search": {"r²SCAN": [{"net_spin_moment_mu_B": 0, "new_bonds_angstrom": {"Si47–O290": 1.62, "Si52–O290": 1.62}, "broken_bonds_angstrom": {"Si47–Si52": 3.18}}, {"net_spin_moment_mu_B": 0, "new_bonds_angstrom": {"Si44–O290": 1.62, "Si52–O290": 1.62}, "broken_bonds_angstrom": {"Si44–Si52": 3.17}}]}}], "to_add_to_HSE06's_formation_energies_eV": {"with O from amorphous SiO₂ that is in equilibrium with the element Si": 4.29, "with O from amorphous HfO₂ that is in equilibrium with the element Hf": 5.2}, "HSE06's levels beyond that range, without the electronic search, eV": {"0/−2": 1.69}, "charges_tried_and_not_held": {"HSE06": {"+1": "a hole lay in the stack's own filled states, wholly or in part"}, "r²SCAN": {"+1": "a hole lay in the stack's own filled states, wholly or in part", "−1": "an electron lay in the stack's own empty states, wholly or in part"}}, "agreement_of_the_functionals": {"formation_energies_of_one_sign": "1 of 1"}, "run_times": ["r²SCAN relaxation in our DFT code, 14 runs (289 to 290 atoms): 192 to 1,208 s each on 16 vCPUs (AMD EPYC, Intel Xeon).", "search of the defect's forms with the learned potential PET-MAD, 2 runs (290 atoms): 321 to 788 s each on 16 vCPUs (AMD EPYC, Intel Xeon).", "r²SCAN single point with a search for lower states in our DFT code, 3 runs (289 to 290 atoms): 306 to 392 s each on 32 vCPUs (AMD EPYC, Intel Xeon).", "r²SCAN rough single points on the proposed forms in our DFT code, 8 runs (290 atoms): 77 to 574 s each on 16 vCPUs (AMD EPYC, AMD EPYC 9755, Intel Xeon).", "r²SCAN relaxation in our DFT code, 5 runs (290 atoms): 474 to 1,362 s each on 32 vCPUs (AMD EPYC, AMD EPYC 9755, Intel Xeon).", "relaxations with a learned potential, and not DFT, 4 runs (290 atoms): 7 to 13 s each on one shared H100.", "HSE06 relaxation in our DFT code, 2 runs (289 to 578 atoms): 46 to 80 s each on one H200.", "HSE06 single point with a search for lower states in our DFT code (289 atoms): 80 s on one H200.", "HSE06 relaxation in our DFT code, 3 runs (290 atoms): 772 to 1,364 s each on 32 vCPUs (AMD EPYC, Intel Xeon).", "HSE06 single point with a search for lower states in our DFT code (290 atoms): 84 s on one H100.", "HISS single point with a search for lower states in our DFT code (290 atoms): 101 s on one H100.", "HISS single point with a search for lower states in our DFT code (289 atoms): 98 s on one H200.", "TASK single point with a search for lower states in our DFT code (290 atoms): 22 s on one H100.", "TASK single point with a search for lower states in our DFT code (289 atoms): 223 s on 32 vCPUs (AMD EPYC).", "r²SCAN relaxation in our DFT code (289 atoms): 20 s on one H100.", "HSE06 relaxation in our DFT code (579 atoms): 82 s on one H100."]}